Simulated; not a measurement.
{"material": "amorphous SiO₂/largely crystalline HfO₂ with an oxide layer of 50% Mo and 50% Pm", "family": "dipole layers between amorphous silica and largely crystalline hafnia", "design": {"dopant": "Mo", "codopant": "Pm", "share": 50}, "added_cations_1e14_per_cm2": {"Mo": 3.63, "Pm": 3.63}, "method": "Learned potentials made this structure. NEP89 quenched the two films, and PET-MAD relaxed them, and then, with every mass set to 25 u, melted the middle of the stack at 5000 K, held it at 3200 K for 4.5 ps, cooled it to 1400 K in 9 ps and then to 100 K, and relaxed it. r²SCAN in our DFT code at 500 eV (PAW, Γ point, dipole correction) then relaxed it for up to 12 steps, towards 0.12 eV/Å. Atoms tagged 0 stayed where the potentials put them, and those tagged 2 moved as one body. The undoped stacks' and crystalline oxides' values were calculated beforehand in our DFT code, with the same PAW files. A threshold shift is the vacuum step of a blank, which is the same stack with a layer of HfO₂, less this stack's. The learned potential is poor for open 4f shells, so it melted La in place of Pm, and only the DFT relaxation tells the two apart. There Pm is trivalent, with its 4f electrons held in the core, so their levels are left out of the gap.", "check_against_measurements": "This method missed its check: for six elements, differences between mean shifts were 0.32 V off, where 0.25 was allowed and predicting no change gives 0.44. That supports a large change's direction, and not its size. The other quantities are unchecked. No measured shift was compared for Mo. No measured shift was compared for Pm.", "limits": "There is no silicon channel, gate metal or fixed charge, and the layer was put at the interface by hand. The potentials have no explicit long-range electrostatics. PET-MAD's energies favour large dipoles more than r²SCAN's do, so it probably exaggerates differences between layers. The slab's free faces can set its gap. The melt's height is fixed by an assumed volume for each oxide, which the added thickness mostly repeats.", "note": "This is one small glass. Its step scatters from glass to glass by 0.6 to 1.2 V, depending on the layer, so only the mean of many is a prediction. A state's shares are as our DFT code divides it among the atoms, and another division would give other shares.", "caution": "Some of these results are doubtful; see the notes after them.", "zero_of_the_shifts": "The blank only adds HfO₂ to HfO₂, which should shift nothing, yet its vacuum step lies 0.26 ± 0.05 V from that of the stack with no layer, for an unknown cause. So the zero of these shifts is unsure by about that much, and those from the blank were mostly more negative than the measured ones.", "threshold_shift_of_all_cells_V": {"mean": -0.366, "standard_error": 0.074, "cells": 124, "mean_from_the_stack_with_no_layer": -0.095}, "r2SCAN": {"vacuum_step_hafnia_less_silica_eV": -1.558, "slab_gap_eV": 2.315, "highest_filled_state_shares": {"O": 0.95, "Si": 0.0, "Hf": 0.05, "Pm": 0.0, "Mo": 0.0}, "lowest_empty_state_shares": {"O": 0.37, "Si": 0.0, "Hf": 0.03, "Pm": 0.02, "Mo": 0.57}, "threshold_shift_V": 0.169, "largest_force_left_eV_per_angstrom": 0.082, "dopants": {"Mo": {"effective_coordination_number": 4.09, "oxygen_bond_angstrom": 1.8, "share_of_its_oxygens_on_Si": 0.11, "share_of_its_oxygens_on_Hf": 0.63}, "Pm": {"effective_coordination_number": 4.94, "oxygen_bond_angstrom": 2.335, "share_of_its_oxygens_on_Si": 0.3, "share_of_its_oxygens_on_Hf": 0.74}}, "Si_O_Si_bridges": 41, "oxygens_on_one_Si": 14, "O_O_bonds": 0}, "structure_from_the_learned_potentials": {"cell_angstrom": [10.5, 10.5, 30.0], "elements": "O O O Si O O Si Si O O O O O O Si O O Si Si O O O Si O O Si Si Si Si O O O Si Si O O O O O O O O O Si O Si O O O O O O Si Si Si O Si O Si O Si O O Si O Si Si O O O O O O O Hf O O O Hf O O O Hf O O O O Hf Hf Hf O Hf Hf Hf O Hf Hf O Hf O Hf Hf O O O Hf Hf O O O O O Hf O O O Hf O O O Hf Hf O Hf O Hf Hf O O O O O O O O O Hf O O O O O O O O Pm O Mo O O Pm O O O Mo Mo O Mo O O Pm O O O O O Pm O O O", "tags": "00101011101100111000011000001111010101111000110011001100011111110000110021212221121112122211212111211121221221111212221222212111111222112222121211111111111111111111111111", "positions_angstrom": [[1.993, 1.491, 8.774], [4.124, 2.274, 7.377], [6.852, 9.489, 17.55], [9.264, 4.665, 5.853], [8.788, 8.801, 9.814], [5.684, 2.677, 5.346], [4.926, 8.85, 8.979], [3.886, 4.274, 10.979], [8.476, 2.554, 12.194], [8.797, 4.752, 7.407], [7.665, 8.333, 12.117], [0.86, 5.743, 9.566], [2.145, 7.383, 7.837], [10.11, 0.345, 8.529], [5.893, 6.039, 9.378], [7.158, 6.744, 10.107], [3.548, 3.359, 9.662], [0.971, 0.713, 7.767], [4.201, 2.12, 5.771], [4.209, 0.537, 5.409], [8.827, 8.846, 5.862], [4.505, 3.208, 11.99], [8.734, 10.261, 9.113], [0.707, 1.694, 6.484], [6.186, 9.282, 5.842], [2.077, 8.446, 6.604], [9.853, 7.606, 6.172], [4.667, 9.713, 6.23], [8.075, 1.049, 11.916], [6.572, 0.634, 12.407], [8.515, 3.481, 9.786], [6.512, 4.777, 8.586], [0.854, 7.152, 8.802], [0.967, 5.28, 11.148], [7.365, 2.613, 7.476], [4.827, 5.504, 10.473], [4.688, 10.034, 7.818], [3.598, 8.986, 9.846], [2.71, 7.734, 11.939], [1.038, 8.33, 9.94], [0.651, 3.212, 14.647], [10.065, 7.369, 7.799], [2.804, 2.816, 5.198], [7.881, 3.848, 8.394], [6.176, 9.197, 9.989], [8.954, 3.823, 11.318], [1.689, 9.894, 7.209], [1.978, 3.761, 7.475], [0.35, 6.389, 12.11], [0.881, 6.677, 15.031], [3.549, 8.567, 5.929], [7.71, 10.076, 7.866], [3.947, 9.463, 15.567], [3.746, 7.966, 13.129], [2.926, 2.761, 8.344], [8.186, 3.61, 5.18], [1.425, 3.113, 6.09], [5.209, 7.288, 8.514], [9.161, 0.296, 14.616], [4.947, 8.948, 12.596], [7.43, 8.265, 10.506], [6.505, 4.964, 14.815], [8.261, 0.713, 10.348], [2.294, 8.874, 10.816], [9.304, 6.249, 5.436], [7.235, 2.443, 5.854], [7.643, 9.903, 6.255], [7.726, 0.898, 5.564], [0.073, 3.914, 11.276], [2.491, 4.889, 11.506], [0.268, 4.088, 5.519], [0.856, 7.983, 5.621], [8.225, 4.814, 24.768], [4.116, 8.397, 21.143], [1.681, 3.061, 24.392], [9.998, 10.111, 19.173], [8.223, 1.315, 24.764], [0.21, 10.063, 23.007], [9.596, 8.312, 23.293], [5.412, 10.149, 15.084], [4.24, 2.879, 19.075], [0.208, 3.064, 23.005], [3.002, 10.109, 20.647], [3.93, 6.679, 18.991], [8.885, 6.362, 15.824], [2.932, 10.069, 22.809], [9.29, 8.097, 20.972], [1.682, 10.062, 24.394], [1.682, 6.561, 24.388], [6.932, 6.562, 24.396], [9.623, 8.193, 17.365], [2.978, 2.943, 20.787], [4.348, 8.314, 23.29], [7.808, 7.997, 16.47], [2.976, 8.314, 24.76], [5.191, 8.134, 18.45], [0.016, 7.97, 19.336], [0.191, 0.516, 15.115], [6.929, 3.062, 24.393], [4.328, 10.01, 18.907], [10.321, 4.593, 19.447], [7.911, 6.333, 20.632], [0.533, 1.313, 24.82], [4.154, 5.22, 16.086], [2.976, 4.812, 24.758], [9.596, 1.312, 23.293], [6.743, 0.859, 16.691], [5.785, 8.316, 24.82], [5.458, 3.061, 23.002], [1.168, 6.104, 19.875], [1.356, 7.34, 17.651], [6.901, 4.695, 20.082], [3.534, 1.177, 17.778], [2.934, 6.564, 22.804], [7.278, 1.812, 18.325], [5.46, 6.564, 23.006], [4.343, 1.312, 23.293], [0.535, 4.815, 24.818], [6.277, 6.764, 17.083], [8.184, 10.063, 22.809], [6.931, 10.062, 24.392], [9.594, 4.813, 23.293], [8.226, 8.312, 24.766], [6.276, 2.862, 19.674], [0.535, 8.31, 24.819], [2.894, 6.765, 20.727], [6.63, 9.384, 13.529], [9.022, 0.211, 12.986], [1.946, 0.614, 18.98], [8.479, 9.327, 14.967], [3.71, 4.836, 21.108], [8.182, 6.562, 22.81], [0.21, 6.562, 22.998], [5.784, 4.812, 24.817], [4.07, 1.273, 21.177], [9.445, 4.868, 21.165], [4.347, 4.812, 23.288], [5.782, 1.312, 24.819], [2.929, 3.058, 22.805], [2.975, 1.314, 24.768], [6.665, 1.524, 20.937], [8.18, 3.066, 22.808], [9.491, 1.183, 21.117], [5.462, 10.064, 23.0], [6.674, 7.664, 14.705], [9.069, 6.604, 13.301], [8.272, 5.075, 12.009], [1.528, 1.877, 15.158], [3.107, 8.873, 14.316], [9.192, 6.277, 19.008], [2.813, 4.859, 17.857], [4.408, 6.637, 13.806], [5.081, 1.8, 16.735], [1.667, 8.564, 20.373], [0.122, 6.577, 16.554], [5.451, 6.158, 15.33], [2.195, 10.31, 11.508], [0.198, 1.185, 19.775], [6.705, 7.814, 19.829], [4.326, 8.261, 16.569], [4.046, 1.021, 11.957], [9.95, 2.527, 18.88], [2.238, 2.516, 16.759], [2.961, 0.048, 16.236], [8.115, 1.312, 15.31], [1.482, 1.35, 21.157], [7.65, 10.132, 20.446], [0.407, 4.912, 17.316], [2.734, 1.648, 13.937], [1.598, 3.576, 19.54]]}, "structure_after_r2SCAN": {"cell_angstrom": [10.5, 10.5, 30.0], "elements": "O O O Si O O Si Si O O O O O O Si O O Si Si O O O Si O O Si Si Si Si O O O Si Si O O O O O O O O O Si O Si O O O O O O Si Si Si O Si O Si O Si O O Si O Si Si O O O O O O O Hf O O O Hf O O O Hf O O O O Hf Hf Hf O Hf Hf Hf O Hf Hf O Hf O Hf Hf O O O Hf Hf O O O O O Hf O O O Hf O O O Hf Hf O Hf O Hf Hf O O O O O O O O O Hf O O O O O O O O Pm O Mo O O Pm O O O Mo Mo O Mo O O Pm O O O O O Pm O O O", "tags": "00101011101100111000011000001111010101111000110011001100011111110000110021212221121112122211212111211121221221111212221222212111111222112222121211111111111111111111111111", "positions_angstrom": [[1.993, 1.491, 8.774], [4.124, 2.274, 7.377], [6.576, 9.799, 17.663], [9.264, 4.665, 5.853], [8.762, 8.847, 9.893], [5.684, 2.677, 5.346], [4.929, 8.828, 8.966], [3.848, 4.305, 10.964], [8.457, 2.547, 12.18], [8.797, 4.752, 7.407], [7.562, 8.319, 12.185], [0.824, 5.779, 9.618], [2.145, 7.383, 7.837], [10.11, 0.345, 8.529], [5.907, 6.036, 9.395], [7.176, 6.739, 10.139], [3.51, 3.487, 9.605], [0.971, 0.713, 7.767], [4.201, 2.12, 5.771], [4.209, 0.537, 5.409], [8.827, 8.846, 5.862], [4.407, 3.196, 11.965], [8.722, 10.277, 9.115], [0.707, 1.694, 6.484], [6.186, 9.282, 5.842], [2.077, 8.446, 6.604], [9.853, 7.606, 6.172], [4.667, 9.713, 6.23], [7.878, 1.113, 11.842], [6.353, 0.737, 12.287], [8.531, 3.525, 9.796], [6.52, 4.773, 8.606], [0.854, 7.152, 8.802], [0.942, 5.321, 11.2], [7.365, 2.613, 7.476], [4.849, 5.519, 10.511], [4.688, 10.034, 7.818], [3.578, 8.833, 9.782], [2.538, 7.903, 11.952], [1.004, 8.398, 9.886], [0.362, 3.546, 14.623], [10.065, 7.369, 7.799], [2.804, 2.816, 5.198], [7.881, 3.848, 8.394], [6.148, 9.177, 10.014], [8.949, 3.845, 11.34], [1.689, 9.894, 7.209], [1.978, 3.761, 7.475], [0.291, 6.405, 12.172], [0.575, 6.794, 15.051], [3.549, 8.567, 5.929], [7.71, 10.076, 7.866], [3.717, 9.801, 15.508], [3.532, 8.208, 13.144], [2.926, 2.761, 8.344], [8.186, 3.61, 5.18], [1.425, 3.113, 6.09], [5.267, 7.276, 8.492], [8.811, 0.609, 14.612], [4.829, 9.056, 12.627], [7.397, 8.266, 10.541], [6.084, 5.223, 14.926], [8.179, 0.756, 10.305], [2.277, 8.975, 10.721], [9.304, 6.249, 5.436], [7.235, 2.443, 5.854], [7.643, 9.903, 6.255], [7.726, 0.898, 5.564], [0.068, 3.937, 11.33], [2.483, 4.972, 11.527], [0.268, 4.088, 5.519], [0.856, 7.983, 5.621], [7.489, 4.915, 24.781], [3.479, 8.482, 21.181], [0.945, 3.162, 24.405], [9.369, 10.197, 19.227], [7.487, 1.416, 24.776], [-0.526, 10.163, 23.02], [8.86, 8.412, 23.306], [5.137, 10.541, 15.001], [3.564, 3.147, 19.008], [-0.528, 3.164, 23.018], [2.412, 10.196, 20.658], [3.346, 6.795, 18.989], [8.539, 6.69, 15.706], [2.196, 10.17, 22.822], [8.638, 8.212, 20.998], [0.946, 10.163, 24.407], [0.946, 6.662, 24.401], [6.196, 6.663, 24.409], [9.264, 8.329, 17.401], [2.423, 3.13, 20.773], [3.612, 8.415, 23.303], [7.427, 8.248, 16.557], [2.24, 8.415, 24.773], [4.629, 8.231, 18.474], [-0.586, 8.086, 19.413], [-0.144, 0.831, 15.07], [6.192, 3.162, 24.406], [3.718, 10.044, 18.949], [9.729, 4.744, 19.45], [7.249, 6.385, 20.58], [-0.203, 1.414, 24.833], [3.804, 5.499, 16.327], [2.24, 4.912, 24.771], [8.86, 1.413, 23.306], [6.545, 1.073, 16.61], [5.049, 8.417, 24.833], [4.722, 3.162, 23.015], [0.501, 6.292, 19.952], [0.946, 7.436, 17.695], [6.275, 4.822, 19.835], [3.035, 1.294, 17.909], [2.198, 6.665, 22.817], [7.22, 2.404, 17.839], [4.724, 6.665, 23.019], [3.607, 1.412, 23.306], [-0.201, 4.916, 24.831], [5.908, 7.019, 17.187], [7.448, 10.163, 22.822], [6.195, 10.163, 24.405], [8.858, 4.914, 23.306], [7.49, 8.413, 24.779], [5.761, 3.019, 19.041], [-0.201, 8.41, 24.832], [2.282, 6.874, 20.738], [6.532, 9.504, 13.505], [8.658, 0.189, 13.019], [1.4, 0.761, 19.022], [8.068, 9.744, 15.207], [3.133, 4.992, 21.169], [7.446, 6.663, 22.823], [-0.526, 6.662, 23.011], [5.048, 4.913, 24.83], [3.406, 1.387, 21.184], [8.769, 4.972, 21.146], [3.611, 4.913, 23.301], [5.046, 1.412, 24.832], [2.193, 3.159, 22.818], [2.238, 1.415, 24.781], [5.979, 1.567, 20.209], [7.444, 3.167, 22.821], [8.746, 1.275, 21.142], [4.726, 10.164, 23.013], [6.313, 7.948, 14.811], [8.993, 6.641, 13.284], [8.248, 5.066, 12.076], [1.19, 2.184, 15.147], [2.899, 9.279, 14.206], [8.565, 6.421, 19.007], [2.238, 4.978, 17.873], [4.022, 6.88, 13.951], [4.851, 1.855, 17.266], [1.052, 8.699, 20.431], [-0.256, 6.736, 16.548], [5.045, 6.42, 15.459], [2.294, 10.452, 11.336], [-0.438, 1.258, 19.902], [6.097, 8.0, 19.872], [4.044, 8.562, 16.492], [3.914, 1.096, 12.338], [9.535, 2.652, 18.974], [1.866, 2.746, 16.777], [2.7, 0.345, 16.208], [7.778, 1.718, 15.112], [0.806, 1.534, 21.194], [7.082, 10.17, 20.453], [-0.112, 5.058, 17.328], [2.428, 1.934, 13.964], [1.078, 3.898, 19.598]]}, "notes_on_the_results": {"known_limit": "Where our DFT code holds a lanthanide's 4f shell in the core, it uses pslibrary's PAW files with an added f projector. That projector was set by agreement with VASP, so a repeat in VASP isn't wholly independent. "}, "run_times": ["melt and quench of 2 cells with the learned potential PET-MAD, 64 runs (170 atoms): 2,472 to 7,018 s each on 4 vCPUs (AMD EPYC, Intel Xeon).", "r²SCAN relaxation in our DFT code, 126 runs (170 atoms): 130 to 1,284 s each on 16 vCPUs (AMD EPYC, Intel Xeon).", "HSE06 single point in our DFT code, 4 runs (170 atoms): 498 to 1,972 s each on 16 vCPUs (AMD EPYC, Intel Xeon)."]}